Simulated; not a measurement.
{"formula": "CsKThBr6", "space_group": "P-31c", "property": "relaxed structure and formation energy", "method": {"name": "r²SCAN+rVV10", "program": "our DFT code"}, "notes": ["A learned potential took the relaxation's first steps, and DFT finished it. No distortion of lower symmetry was looked for, except any that an order of spins or orbitals brings, so the crystal may be unstable against one.", "The values with spin–orbit coupling rest on a further run, with no atom moved. All the others leave it out. In our tests on ThN and ThTe, the coupling raised the formation energy by 0.01 eV per atom in our DFT code, but by 0.06 and 0.03 in VASP.", "The hull is built from a list of measured and predicted phases of these elements, in the same method. Most of those were relaxed by a learned potential and then loosely by DFT, which in a few left the potential's cell as it was.", "In our tests the cohesive energies of Th to Cm missed by up to 1 eV per atom.", "The formation energy is relative to bcc Cs, bcc K, fcc Th and solid Br₂.", "Our list of phases has no other structure of this formula, so none was compared.", "Thorium has no stable isotope, so this crystal is radioactive.", "The gap of a halide in r²SCAN+rVV10 is typically 25 to 35% too narrow, by our tests.", "With spin–orbit coupling a gap in r²SCAN+rVV10 is usually too narrow, so it needn't be nearer the real one than the gap without."], "values": {"formation_energy_eV_per_atom": -1.985, "energy_above_hull_meV_per_atom": 58, "cohesive_energy_eV_per_atom": 3.87, "band_gap_eV": 4.55, "gap_is_direct": true, "least_direct_gap_eV": 4.55, "density_g_per_cm3": 3.72, "volume_Å3_per_atom": 43.84, "magnetic_order": "none", "formation_energy_with_spin_orbit_eV_per_atom": -1.983, "band_gap_with_spin_orbit_eV": 4.42, "least_direct_gap_with_spin_orbit_eV": 4.42, "dimensions_of_bonding": 3, "is_polar": false, "nearest_neighbours_Å": {"Th–Br": 2.85, "K–Br": 3.26, "Cs–Br": 3.56}, "neighbours": {"Cs": "6 Br at 3.56 Å [CsBr₆ octahedron, angles 82 to 98°]", "K": "6 Br at 3.26 Å [KBr₆ octahedron, angles 73 to 97°]", "Th": "6 Br at 2.85 Å [ThBr₆ octahedron, angles 85 to 95°]", "Br": "1 Th at 2.85 Å, 1 K at 3.26 Å and 1 Cs at 3.56 Å"}, "lowest_mixture_of_other_formulas": [{"formula": "Cs2ThBr6", "space_group": "P-3m1", "share_of_atoms": 0.5, "formation_energy_eV_per_atom": -2.087, "structure_is_by_analogy": true}, {"formula": "K2ThBr6", "space_group": "P2_1/c", "share_of_atoms": 0.5, "formation_energy_eV_per_atom": -1.998, "structure_is_from": "Alexandria"}], "energy_above_that_mixture_meV_per_atom": 58}, "structure": {"cell": {"a": 8.177, "c": 13.627}, "sites": [["Cs", "2b", 0, 0, 0], ["K", "2c", "1/3", "2/3", 0.25], ["Th", "2d", "2/3", "1/3", 0.25], ["Br", "12i", 0.0382, 0.3953, 0.6293]], "relaxed_in": "r²SCAN+rVV10", "before_relaxation": {"source": "a calculated one from the Alexandria database", "space_group": "P-31c", "cell": {"a": 8.277, "c": 14.826}, "sites": [["Cs", "2b", 0, 0, 0], ["K", "2c", "1/3", "2/3", 0.25], ["Th", "2d", "2/3", "1/3", 0.25], ["Br", "12i", 0.0439, 0.3918, 0.639]]}}, "notes_on_the_results": {"notes": ["No moments survive from a start with parallel spins.", "The band gap is direct, at a point near k = (0.61, −0.22, 0.37). The conduction bands are as low at M, to within 0.01 eV. Here k is in the reciprocal axes of the conventional cell."], "on_the_method": {"known_error": "On compounds with a large volume per atom in our tests, it missed measured formation enthalpies by 0.06 eV per atom and volumes by 1.7% on average. Its competing phases and elements may have used any of our builds. Put on one zero, their energies agreed within 0.13 meV per atom in nine of ten, but about one magnetic run in fifty ended in another state."}}, "run_times": {"relaxation_and_ground_state": ["The learned potential PET-MAD, first guess at the structure, which DFT may not use (18 atoms): 12 s on 4 vCPUs (AMD EPYC).", "Our DFT code, r²SCAN+rVV10 single point, 2 runs (18 atoms): 15 s (12 k-points) and 43 s (18 k-points, spin-polarised) on 4 vCPUs (Intel Xeon).", "Our DFT code, r²SCAN+rVV10 relaxation, 2 runs (18 atoms): 15 s (75 k-points, 2 steps) and 22 s (18 k-points, 7 steps) on 16 vCPUs (Intel Xeon).", "Our DFT code, r²SCAN+rVV10 single point with band energies, 2 runs (18 atoms, 18 k-points): 15 s (bands at 31 k-points) and 31 s (bands at 35 k-points) on 16 vCPUs (Intel Xeon).", "Our DFT code, r²SCAN+rVV10+SOC single point with band energies, 2 runs (18 atoms, 12 k-points): 27 s (with a search for the band edges over many further k-points) and 28 s (bands at 9 k-points) on 16 vCPUs (Intel Xeon).", "Together these used 41 vCPU-minutes."]}}